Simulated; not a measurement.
{"formula": "KB5O6(OH)4·2H2O", "space_group": "Aea2", "property": "Seebeck coefficient against doping and temperature", "of": {"carriers": "electrons"}, "method": {"name": "Boltzmann equation at a constant relaxation time, on r²SCAN's bands with spin–orbit coupling and without rVV10", "program": "The DFT code and BoltzTraP2 26.3.1", "known_error": "In our only tests with gaps over 1 eV in r²SCAN, on three oxides and TiCoSb, whose gaps reach 2.2 eV, it fell short of all 14 measured coefficients, typically by a third. Our checks add no k-points between the lines that a note describes, so a value can occasionally be off by several times what they show, above all where many bands cross near an edge, as in a supercell."}, "notes": ["Each mass is that of one parabolic band with as many electrons and the same conductivity or Seebeck coefficient.", "The values without an axis are for grains of all orientations side by side.", "While one sign of carrier conducts, the coefficient depends on how the relaxation time changes with energy, and not on its length. The second set of values has scattering in proportion to the density of states, which in doped crystals missed measurements by more, nearly always falling short, and sometimes had the wrong sign.", "The highest power factor is sought among the dopings of 10¹⁷ to 10²¹ per cm³ that give the coefficient the carriers' own sign, and leave the Fermi level within 0.5 eV of the gap.", "Doping only moves the Fermi level in the static crystal's bands, which is crude at 10²¹ per cm³. Phonon drag and polarons are left out, and whether the crystal can be so doped or so heated isn't calculated.", "The remaining notes are on the crystal's structure and ground state.", "The gap in r²SCAN+rVV10 is typically 20 to 30% too narrow, by our tests."], "caution": "The crystal's structure or ground state is in some doubt; see the notes after the results.", "structure": {"cell": {"a": 10.951, "b": 11.071, "c": 8.826}, "sites": [["K", "4a", 0, 0, -0.0017], ["H", "8b", 0.0119, 0.2427, 0.2699], ["H", "8b", 0.0237, 0.3566, 0.1639], ["H", "8b", 0.1609, 0.1721, 0.7295], ["H", "8b", 0.251, 0.3147, 0.1442], ["B", "4a", 0, 0, 0.4025], ["B", "8b", 0.1909, 0.0949, 0.3071], ["B", "8b", 0.2067, 0.4454, 0.9996], ["O", "8b", 0.0145, 0.1736, 0.7571], ["O", "8b", 0.0672, 0.0855, 0.3051], ["O", "8b", 0.0836, 0.4305, 1.0003], ["O", "8b", 0.215, 0.3851, 0.5917], ["O", "8b", 0.2379, 0.0268, 0.9031], ["O", "8b", 0.2486, 0.1742, 0.2135]], "relaxed_in": "r²SCAN+rVV10", "starting_structure": "a calculated one from the Materials Project"}, "values": {"net_doping_per_cm3": [1e+18, 1e+19, 1e+20, 1e+21], "seebeck_coefficient_microvolt_per_K": {"300 K": [-427, -234, -81, null], "600 K": [-517, -321, -142, null], "900 K": [-570, -373, -186, null]}, "seebeck_coefficient_with_scattering_by_density_of_states_microvolt_per_K": {"300 K": [-382, -193, -57, null], "600 K": [-472, -276, -105, null], "900 K": [-523, -326, -144, null]}, "seebeck_coefficient_by_axis_microvolt_per_K": {"a": {"300 K": [null, null, -81, null], "600 K": [-517, -321, -141, null], "900 K": [-570, -373, -186, null]}, "b": {"300 K": [-427, -234, -81, null], "600 K": [-517, -321, -141, null], "900 K": [-570, -373, -185, null]}, "c": {"300 K": [-427, -235, -82, null], "600 K": [-518, -322, -142, null], "900 K": [-571, -374, -186, null]}}, "conductivity_over_relaxation_time_1e18_per_ohm_m_s": {"300 K": [0.047, 0.47, 4.6, null], "600 K": [0.046, 0.46, 4.5, null], "900 K": [0.045, 0.45, 4.5, null]}, "conductivity_over_relaxation_time_by_axis_1e18_per_ohm_m_s": {"a": {"300 K": [null, null, 4.2, null], "600 K": [0.042, 0.42, 4.1, null], "900 K": [0.041, 0.41, 4.1, null]}, "b": {"300 K": [0.049, 0.49, 4.8, null], "600 K": [0.048, 0.48, 4.7, null], "900 K": [0.047, 0.47, 4.7, null]}, "c": {"300 K": [0.048, 0.48, 4.8, null], "600 K": [0.048, 0.48, 4.7, null], "900 K": [0.047, 0.47, 4.7, null]}}, "fermi_level_above_the_conduction_band_bottom_eV": {"300 K": [-0.06, 0.0, 0.12, null], "600 K": [-0.18, -0.06, 0.11, null], "900 K": [-0.32, -0.14, 0.08, null]}, "conductivity_mass_in_electron_masses": {"300 K": [0.6, 0.61, 0.62, null], "600 K": [0.61, 0.61, 0.62, null], "900 K": [0.62, 0.62, 0.63, null]}, "seebeck_mass_in_electron_masses": {"300 K": [0.6, 0.6, 0.61, null], "600 K": [0.6, 0.6, 0.61, null], "900 K": [0.61, 0.61, 0.61, null]}, "highest_power_factor_over_relaxation_time_1e10_W_per_m_K2_s": {"300 K": 3.3, "600 K": 9.1, "900 K": 16}, "doping_at_that_power_factor_per_cm3": {"300 K": 5e+19, "600 K": 1e+20, "900 K": 2e+20}, "seebeck_coefficient_at_that_power_factor_microvolt_per_K": {"300 K": -124, "600 K": -134, "900 K": -132}, "gap_of_these_bands_eV": 6.39}, "ground_state": {"method": "r²SCAN+rVV10", "program": "dft", "energy_above_hull_meV_per_atom": 6, "magnetic_order": "none"}, "notes_on_the_results": {"notes": ["The bands have a gap of 6.39 eV, against a gap of 6.39 eV without spin–orbit coupling. Without spin–orbit coupling the ground state has a narrower gap, of 6.26 eV, but these bands' own was kept.", "Within 0.3 eV of their bottom, the conduction bands have minima at Γ (one valley).", "The sums count the calculated bands' states within 1.2 eV of the band edges, with BoltzTraP2's limit on the Fermi function's argument (fd._FD_XMAX) set to 60. For the second set, our script finds the mean squared velocity at each energy in bins of 0.005 meV, on up to eight randomly shifted k-meshes.", "BoltzTraP2 interpolated the bands from 160 k-points that symmetry leaves distinct, and misses further points near the edges by about 1 meV. The crystal's lattice planes lie up to 11.0 Å apart, so each k-point near a band edge was put on a line of 12 across the zone, at right angles to those planes. As a check, the sums were repeated with lines of half as many, and with a Fourier series that is smoother from one line to the next, each time with other random shifts. That changes the given tables of Seebeck coefficients and conductivities by 4% or less, with a coefficient's size taken as at least 86 μV/K and at most 500. Any that it changes by over 5%, or doesn't give, is null, as is an axis's coefficient wherever its conductivity is. So is any mass or power factor that rests on one, or itself changes by over 10%, or whose best doping isn't settled.", "A Seebeck coefficient is also null where the Fermi level would lie over 0.5 eV beyond the gap, which wasn't calculated.", "The remaining notes are on the crystal's structure and ground state.", "Learned potentials relaxed some other structures of this formula and put them higher, and DFT didn't calculate them, so one may still be lower."]}, "run_times": {"this_property": ["r²SCAN single point (52 atoms, 24 k-points): 31 s on 4 vCPUs (AMD EPYC).", "r²SCAN single point (52 atoms, 96 k-points): 21 s on 16 vCPUs (AMD EPYC).", "r²SCAN single point with band energies, 2 runs (52 atoms, 24 k-points): 9 s (bands at 4 k-points) and 28 s (bands at 42 k-points) on 16 vCPUs (AMD EPYC).", "r²SCAN+SOC single point with band energies, 3 runs (52 atoms, 24 k-points): from 42 s (bands at 8 k-points) to 2.7 min (bands at 56 k-points) on 16 vCPUs (Intel Xeon), summing to 4.8 min.", "r²SCAN+SOC single point with band energies (52 atoms, 24 k-points, bands at 102 k-points): 3.0 min on 16 vCPUs (Intel Xeon).", "BoltzTraP2, band interpolation and Boltzmann transport, 3 runs (52 atoms, 52 bands): from 54 s to 58 s (both of those: 160 irreducible k-points) on 4 vCPUs (AMD EPYC), summing to 2.8 min.", "BoltzTraP2, band interpolation and search for valleys (52 atoms, 52 bands, 64 irreducible k-points): 3 s on 4 vCPUs (AMD EPYC).", "Together these used 2.6 vCPU-hours."]}}